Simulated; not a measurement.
{"material": "GdSi₂ on ZnS(110)", "family": "metallic compounds on III–V and II–VI semiconductors", "design": {"semiconductor": "ZnS", "face": "(110)", "contact": "GdSi2"}, "name": "GdSi₂ on ZnS(110)", "semiconductor": "ZnS", "semiconductor_face": "(110)", "contact": "GdSi2", "contact_structure": "ThSi₂ type", "contact_space_group": "I4_1/amd", "spin": "none, so any magnetic order is left out", "terminating_element": null, "segregated_element": null, "method": "Periodic cells of alternating semiconductor and contact, each with two interfaces and its own orientation of the contact, which takes the strain. The learned potential PET-MAD chose each cell's endings and arrangement. Our DFT code then relaxed all but the semiconductor's middle in r²SCAN (PAW, 480 eV). A barrier joins r²SCAN's Fermi level to the bulk's HSE06 band edges through the electrostatic potential in that middle, with spin–orbit coupling in the valence edge. It and the interface energy are means of the cell's two interfaces. The interface energy is against the bulk semiconductor and the strained contact, whose strain energy is the learned potential's, at the chemical potentials given, which are in the middle of any range that is left free, and against the pure element for any added atoms. That with no reservoir has each cell at the potentials that favour it least, of those that the two crystals allow. A relaxation has settled once its forces are under 0.12 eV/Å and the next step promises under 0.03 eV, or once they are under 0.35 eV/Å and two steps have gained under 0.03 eV.", "check_against_measurements": {"summary": "This method failed its comparison with measurements on such contacts. Against 47 published barriers of cleanly laid contacts on III–V crystals, nearly all pure metals and two on an antimony-covered face, it was 0.30 eV off (root mean square), and 0.19 eV too low on average. The difference between two contacts on one crystal was 0.22 eV off, which is worse than the 0.17 eV of predicting none, though the difference between two semiconductors under one metal did beat that. These compounds, the ordered alloys and interface energies are unchecked. So these values are this method's, and aren't known to be a real contact's.", "properties": {}}, "known_limit": "Where our DFT code holds a lanthanide's 4f shell in the core, it uses pslibrary's PAW files with an added f projector. That projector was set by agreement with VASP, so a repeat in VASP isn't wholly independent.", "notes": ["the 4f electrons of Gd are held in the core, as for a trivalent atom", "every interface is clean and at 0 K; the search lets the outer 3 to 4 Å of each crystal mix, which for a reactive metal can take up most or all of the contact, as that may be only 11 Å thick", "the search is short and can miss the lowest arrangement, and the barriers have no image lowering or band bending", "the k-mesh is shifted to leave out the zone's centre, so states at a band's very edge aren't sampled; a negative barrier means that the Fermi level lies in the band, and its size is rough", "VASP supplied the band edges' small steps from the k-mesh to the true extrema, and the spin–orbit shift", "the learned potential was given Y in place of Gd", "the comparison with measurements above has no II–VI crystal; in a separate one, electron barriers on ZnS, ZnTe and CdTe were nearly 0.4 eV too low"], "caution": "Some of these results are doubtful; see the notes after them.", "electron_barrier_eV": 1.22, "hole_barrier_eV": 2.14, "hse06_band_gap_eV": 3.36, "interface_energy_J_per_m2": -0.9, "interface_energy_with_no_reservoir_J_per_m2": 0.47, "values_are": "means over the cells", "cells_without_a_result": 0, "barrier_standard_error_eV": 0.27, "barrier_standard_error_is": "from the difference between a cell's two interfaces", "chemical_potentials_against_the_elements_eV": {"Zn": -0.98, "S": -0.98, "Gd": -0.92, "Si": -0.46}, "cells": [{"contact_face": "(001)", "contact_strains_percent": [-0.5, -6.1], "area_angstrom2": 61.6, "formula": "Gd21S43Si32Zn37", "electron_barrier_eV": 1.22, "hole_barrier_eV": 2.14, "interface_energy_J_per_m2": -0.9, "rough_electron_barriers_at_the_semiconductors_upper_and_lower_faces_from_the_field_in_its_middle_eV": [0.94, 1.49], "k_mesh": [6, 2, 1], "largest_force_eV_per_angstrom": 0.059, "relaxation_settled": true, "thickest_mixed_layer_angstrom": 1.7, "contact_atoms": 53, "contact_atoms_over_3.6_angstrom_from_the_semiconductors": 38, "structure_from_the_learned_potential": {"lattice_angstrom": [[0.0, 5.388, 0.0], [-11.43, 0.0, 0.0], [-0.134, 0.722, 42.981]], "species": ["Si", "Si", "Si", "Si", "Si", "Si", "Si", "Si", "Gd", "Gd", "Gd", "S", "Gd", "S", "S", "S", "S", "Zn", "Zn", "S", "Zn", "Zn", "Zn", "Zn", "S", "S", "S", "S", "S", "S", "Zn", "Zn", "Zn", "S", "S", "S", "Zn", "Zn", "Zn", "S", "S", "S", "Zn", "Zn", "Zn", "S", "S", "S", "Zn", "Zn", "Zn", "S", "S", "S", "Zn", "Zn", "Zn", "S", "S", "S", "Zn", "Zn", "Zn", "S", "S", "S", "Zn", "Zn", "Zn", "S", "S", "S", "Zn", "Zn", "Zn", "Zn", "Zn", "Zn", "S", "S", "S", "S", "Zn", "S", "Zn", "Zn", "S", "Gd", "S", "Zn", "S", "S", "S", "Gd", "Gd", "Gd", "Gd", "Si", "Si", "Si", "Si", "Si", "Si", "Si", "Si", "Gd", "Gd", "Gd", "Gd", "Si", "Si", "Si", "Si", "Si", "Si", "Si", "Si", "Gd", "Gd", "Gd", "Gd", "Si", "Si", "Si", "Si", "Si", "Si", "Si", "Si", "Gd", "Gd", "Gd", "Gd"], "cartesian_positions_angstrom": [[-4.691, 1.004, -15.313], [-10.613, 0.837, -15.38], [-1.855, 3.827, -15.407], [-7.482, 3.614, -15.244], [-9.318, 2.382, -14.104], [-3.246, 2.381, -14.08], [-0.728, 2.226, -14.106], [-6.122, 5.12, -13.993], [-8.962, 5.064, -13.233], [-2.335, 5.214, -12.959], [-5.876, 2.616, -12.357], [-11.337, 4.983, -11.735], [-10.72, 2.393, -11.437], [-3.95, 4.079, -11.306], [-8.058, 3.699, -11.17], [-1.852, 1.507, -9.72], [-5.786, 1.39, -9.724], [-3.833, 5.522, -9.516], [-7.591, 5.312, -9.511], [-9.524, 1.27, -9.347], [-0.097, 5.487, -9.268], [-5.711, 2.685, -7.739], [-1.972, 2.681, -7.689], [-9.469, 2.715, -7.533], [-3.822, 4.09, -7.664], [-0.02, 3.972, -7.589], [-7.59, 4.048, -7.572], [-1.921, 1.354, -5.756], [-9.524, 1.327, -5.681], [-5.696, 1.382, -5.766], [-11.45, 0.005, -5.7], [-7.582, 0.023, -5.687], [-3.822, -0.01, -5.715], [-11.43, 4.041, -3.81], [-7.62, 4.041, -3.81], [-3.81, 4.041, -3.81], [-9.525, 2.694, -3.81], [-5.715, 2.694, -3.81], [-1.905, 2.694, -3.81], [-9.525, 1.347, -1.905], [-5.715, 1.347, -1.905], [-1.905, 1.347, -1.905], [-7.62, 0.0, -1.905], [-3.81, 0.0, -1.905], [-11.43, 0.0, -1.905], [-7.62, 4.041, 0.0], [-3.81, 4.041, 0.0], [-11.43, 4.041, 0.0], [-5.715, 2.694, 0.0], [-1.905, 2.694, 0.0], [-9.525, 2.694, 0.0], [-5.715, 1.347, 1.905], [-1.905, 1.347, 1.905], [-9.525, 1.347, 1.905], [-3.81, 0.0, 1.905], [-11.43, 0.0, 1.905], [-7.62, 0.0, 1.905], [-3.81, 4.041, 3.81], [-11.43, 4.041, 3.81], [-7.62, 4.041, 3.81], [-1.905, 2.694, 3.81], [-9.525, 2.694, 3.81], [-5.715, 2.694, 3.81], [-1.903, 1.352, 5.742], [-9.541, 1.353, 5.746], [-5.699, 1.355, 5.742], [-11.436, -0.013, 5.718], [-7.618, 0.045, 5.636], [-3.804, -0.01, 5.717], [-7.618, 3.999, 7.467], [-3.813, 4.062, 7.661], [-11.429, 4.062, 7.68], [-1.914, 2.712, 7.637], [-9.543, 2.689, 7.651], [-5.689, 2.681, 7.662], [-7.584, 5.354, 9.263], [-0.06, 5.449, 9.556], [-3.766, 5.368, 9.601], [-1.92, 1.438, 9.586], [-9.513, 1.325, 9.627], [-5.704, 1.327, 9.622], [-7.569, 3.821, 11.029], [-9.698, 2.903, 11.414], [-0.106, 4.209, 11.546], [-5.398, 2.807, 11.503], [-2.015, 2.799, 11.492], [-3.741, 4.286, 11.614], [-7.613, 0.735, 12.386], [-9.871, 1.693, 13.492], [-0.194, 5.505, 13.526], [-5.472, 1.636, 13.556], [-1.935, 1.638, 13.522], [-7.925, 4.266, 14.075], [-3.563, 0.516, 15.378], [-0.443, 2.878, 15.496], [-6.332, 3.083, 15.754], [-9.129, 0.348, 15.844], [-0.591, 0.197, 16.392], [-3.427, 3.158, 16.549], [-6.272, 0.396, 16.795], [-9.17, 3.032, 16.848], [-1.997, 1.662, 17.747], [-10.666, 4.403, 17.986], [-4.814, 4.421, 17.988], [-7.706, 1.72, 18.124], [-7.735, 4.411, 19.243], [-10.629, 1.697, 19.165], [-2.017, 4.387, 19.032], [-4.826, 1.728, 19.149], [-10.632, 4.394, 20.354], [-2.016, 1.698, 20.196], [-4.833, 4.413, 20.346], [-7.726, 1.716, 20.452], [-9.202, 0.346, 21.632], [-0.646, 3.028, 21.571], [-3.398, 0.392, 21.58], [-6.264, 3.086, 21.643], [-0.598, 0.352, 22.794], [-3.447, 3.062, 22.816], [-6.298, 0.38, 22.825], [-9.169, 3.057, 22.835], [-9.113, 0.359, 24.021], [-0.572, 3.049, 23.977], [-3.487, 0.366, 23.985], [-6.317, 3.075, 24.042], [-10.582, 1.693, 25.241], [-2.019, 4.406, 25.203], [-4.905, 1.706, 25.298], [-7.73, 4.4, 25.345], [-7.721, 1.7, 26.496], [-10.578, 4.369, 26.355], [-2.048, 1.737, 26.316], [-4.853, 4.402, 26.496]]}, "structure_relaxed_in_r2scan": {"lattice_angstrom": [[0.0, 5.388, 0.0], [-11.43, 0.0, 0.0], [-0.196, 0.655, 43.101]], "species": ["Si", "Si", "Si", "Si", "Si", "Si", "Si", "Si", "Gd", "Gd", "Gd", "S", "Gd", "S", "S", "S", "S", "Zn", "Zn", "S", "Zn", "Zn", "Zn", "Zn", "S", "S", "S", "S", "S", "S", "Zn", "Zn", "Zn", "S", "S", "S", "Zn", "Zn", "Zn", "S", "S", "S", "Zn", "Zn", "Zn", "S", "S", "S", "Zn", "Zn", "Zn", "S", "S", "S", "Zn", "Zn", "Zn", "S", "S", "S", "Zn", "Zn", "Zn", "S", "S", "S", "Zn", "Zn", "Zn", "S", "S", "S", "Zn", "Zn", "Zn", "Zn", "Zn", "Zn", "S", "S", "S", "S", "Zn", "S", "Zn", "Zn", "S", "Gd", "S", "Zn", "S", "S", "S", "Gd", "Gd", "Gd", "Gd", "Si", "Si", "Si", "Si", "Si", "Si", "Si", "Si", "Gd", "Gd", "Gd", "Gd", "Si", "Si", "Si", "Si", "Si", "Si", "Si", "Si", "Gd", "Gd", "Gd", "Gd", "Si", "Si", "Si", "Si", "Si", "Si", "Si", "Si", "Gd", "Gd", "Gd", "Gd"], "cartesian_positions_angstrom": [[-4.615, 1.028, -15.315], [-10.516, 0.87, -15.403], [-1.749, 3.86, -15.491], [-7.39, 3.676, -15.218], [-9.224, 2.428, -14.131], [-3.173, 2.437, -14.156], [-0.654, 2.251, -14.149], [-6.065, 5.216, -13.97], [-8.911, 5.098, -13.205], [-2.51, 5.181, -13.054], [-5.88, 2.637, -12.391], [-11.413, 5.03, -11.79], [-10.716, 2.445, -11.447], [-3.94, 4.007, -11.23], [-8.079, 3.676, -11.116], [-1.887, 1.494, -9.672], [-5.808, 1.37, -9.707], [-3.847, 5.518, -9.504], [-7.608, 5.302, -9.484], [-9.556, 1.229, -9.335], [-0.132, 5.458, -9.324], [-5.725, 2.669, -7.743], [-1.991, 2.673, -7.677], [-9.501, 2.7, -7.55], [-3.845, 4.078, -7.638], [-0.042, 3.972, -7.6], [-7.61, 4.023, -7.55], [-1.931, 1.35, -5.733], [-9.538, 1.324, -5.675], [-5.71, 1.377, -5.752], [-11.461, 0.002, -5.717], [-7.595, 0.024, -5.693], [-3.835, -0.007, -5.716], [-11.43, 4.041, -3.81], [-7.62, 4.041, -3.81], [-3.81, 4.041, -3.81], [-9.525, 2.694, -3.81], [-5.715, 2.694, -3.81], [-1.905, 2.694, -3.81], [-9.525, 1.347, -1.905], [-5.715, 1.347, -1.905], [-1.905, 1.347, -1.905], [-7.62, 0.0, -1.905], [-3.81, 0.0, -1.905], [-11.43, 0.0, -1.905], [-7.62, 4.041, 0.0], [-3.81, 4.041, 0.0], [-11.43, 4.041, 0.0], [-5.715, 2.694, 0.0], [-1.905, 2.694, 0.0], [-9.525, 2.694, 0.0], [-5.715, 1.347, 1.905], [-1.905, 1.347, 1.905], [-9.525, 1.347, 1.905], [-3.81, 0.0, 1.905], [-11.43, 0.0, 1.905], [-7.62, 0.0, 1.905], [-3.81, 4.041, 3.81], [-11.43, 4.041, 3.81], [-7.62, 4.041, 3.81], [-1.905, 2.694, 3.81], [-9.525, 2.694, 3.81], [-5.715, 2.694, 3.81], [-1.903, 1.356, 5.731], [-9.543, 1.355, 5.732], [-5.698, 1.358, 5.73], [-11.437, -0.009, 5.72], [-7.618, 0.055, 5.634], [-3.804, -0.006, 5.718], [-7.618, 3.995, 7.442], [-3.812, 4.068, 7.65], [-11.428, 4.068, 7.663], [-1.912, 2.721, 7.628], [-9.546, 2.692, 7.648], [-5.685, 2.686, 7.659], [-7.588, 5.366, 9.225], [-0.057, 5.462, 9.549], [-3.768, 5.387, 9.59], [-1.919, 1.447, 9.562], [-9.513, 1.336, 9.604], [-5.707, 1.336, 9.601], [-7.572, 3.822, 10.974], [-9.705, 2.939, 11.425], [-0.11, 4.236, 11.521], [-5.414, 2.858, 11.507], [-2.008, 2.81, 11.477], [-3.734, 4.302, 11.59], [-7.63, 0.771, 12.332], [-9.888, 1.736, 13.48], [-0.196, 5.523, 13.546], [-5.468, 1.659, 13.529], [-1.946, 1.652, 13.486], [-7.876, 4.287, 14.029], [-3.581, 0.5, 15.36], [-0.459, 2.899, 15.492], [-6.366, 3.058, 15.78], [-9.129, 0.329, 15.83], [-0.607, 0.202, 16.364], [-3.429, 3.129, 16.562], [-6.294, 0.37, 16.833], [-9.177, 3.024, 16.866], [-1.987, 1.65, 17.742], [-10.699, 4.416, 17.952], [-4.817, 4.397, 17.993], [-7.735, 1.702, 18.139], [-7.751, 4.396, 19.278], [-10.636, 1.686, 19.176], [-2.026, 4.386, 19.059], [-4.846, 1.718, 19.179], [-10.62, 4.387, 20.36], [-2.027, 1.706, 20.231], [-4.859, 4.396, 20.376], [-7.736, 1.705, 20.491], [-9.22, 0.338, 21.662], [-0.649, 3.038, 21.568], [-3.4, 0.376, 21.575], [-6.258, 3.065, 21.69], [-0.595, 0.359, 22.819], [-3.432, 3.039, 22.839], [-6.309, 0.356, 22.904], [-9.172, 3.06, 22.883], [-9.086, 0.345, 24.101], [-0.563, 3.034, 24.034], [-3.5, 0.364, 24.04], [-6.335, 3.06, 24.137], [-10.562, 1.676, 25.308], [-2.019, 4.404, 25.227], [-4.899, 1.691, 25.368], [-7.723, 4.401, 25.456], [-7.708, 1.688, 26.583], [-10.573, 4.351, 26.415], [-2.042, 1.735, 26.384], [-4.84, 4.388, 26.543]]}}], "notes_on_the_results": {"notes": ["in cell 1 the two interfaces together are rich in the semiconductor's anions, as the search could choose among a face's endings and add atoms; a real contact with fewer to draw on could have another barrier", "in its cell the two crystals have mixed, so the interface isn't abrupt: the barrier there is that of the mixed layer found, and not of the contact's own crystal and face, and the interface energy includes the heat of that reaction, as far as this thin cell and short search let it go", "the search could add or remove atoms at the chemical potentials given, as if from a reservoir, and the interface energy includes what that gained; had the two crystals been their only source, with pure elements left over, the same cells would give 0.47 J/m², or less if those elements reacted in turn", "the calculated gap is 0.2 to 0.4 eV narrower than the measured one"]}, "run_times": ["structure search with the learned potential PET-MAD, 2 runs (133 to 203 atoms): 720 to 788 s each on 16 vCPUs (AMD EPYC, Intel Xeon).", "r²SCAN relaxation in our DFT code (133 atoms): 609 s on 16 vCPUs (AMD EPYC).", "r²SCAN single point in our DFT code (133 atoms): 682 s on 16 vCPUs (Intel Xeon)."]}